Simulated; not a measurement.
{"formula": "Yb5Ir3", "space_group": "P4/ncc", "property": "Bader charges", "method": {"name": "r²SCAN, with Bader's analysis of the density", "program": "our DFT code", "known_error": "In our tests on over 100 crystals, our DFT code's and VASP's mean charges of an element differed by 0.01 e in the median, and by about 0.3 e at most, in perchlorates, where our DFT code's match a calculation with all the electrons."}, "notes": ["Sites are numbered by element in the order of the structure's list, and are given only where an element's atoms differ by 0.05 e or more.", "A Bader charge is not an oxidation state: in a salt it's usually smaller, and in an alloy it also counts how the atoms share the space.", "Our own script averages the atoms' charges, and gives any maximum of the density on a bond between two like atoms of a non-metal or metalloid to those atoms.", "The values leave out spin–orbit coupling.", "The remaining notes are on the crystal's structure and ground state.", "r²SCAN binds trivalent Yb too weakly, by about 0.6 eV for each Yb atom beyond its usual error, and divalent YbCl₂ by 0.4, in our tests against measurement. It also puts Yb's filled 4f levels too high, which narrows the gap of a compound of divalent Yb or closes it.", "r²SCAN can give a metal moments that are too large, or that the real one lacks, and can choose the wrong order."], "caution": "Some of these results are doubtful; see the notes after them.", "values": {"mean_charges_e": null}, "structure": {"origin_choice": 2, "cell": {"a": 10.768, "c": 6.216}, "sites": [["Yb", "4b", 0.75, 0.25, 0], ["Yb", "16g", 0.0405, 0.1645, 0.132], ["Ir", "4c", 0.25, 0.25, 0.3841], ["Ir", "8f", 0.0959, 0.9041, 0.25]], "relaxed_in": "r²SCAN", "starting_structure": "a calculated one from the Materials Project"}, "ground_state": {"method": "r²SCAN", "program": "our DFT code", "energy_above_hull_meV_per_atom": 0, "magnetic_order": "antiferromagnetic", "kind_of_order_is_decided_in_this_method": false}, "notes_on_the_results": {"notes": ["A run for this analysis departs from the ground state's: a moment differs by 0.83 μB. So one of the two isn't converged, or they are in different states. For that reason its figures, which follow, don't count as the crystal's values.", "Bader charges, in e, as each element's mean: Yb +1.29 and Ir −2.15.", "Where an element's atoms differ, their charges by site are: Yb1 +1.15, Yb2 +1.33, Ir1 −1.88 and Ir2 −2.29.", "The atoms' regions have mean volumes, in Å³, of: Yb 16.8 and Ir 32.1.", "The remaining notes are on the crystal's structure and ground state.", "Learned potentials relaxed some other structures of this formula and put them higher, and DFT didn't calculate them, so one may still be lower.", "The magnetic order is undecided, since the lowest states are too close to rank with confidence.", "Spin–orbit coupling takes the ground state's density of states at the Fermi level from 2.55 to 3.56 per eV per atom. So large a change may come from a sharp peak, and is then unreliable.", "Spin–orbit coupling takes the ground state's largest spin moment from 0.42 to 0.29 μB."]}, "run_times": {"this_property": ["Our DFT code, r²SCAN single point with Bader charges, with its SCF unconverged (32 atoms, 128 k-points, spin-polarised): 31 min on 16 vCPUs (Intel Xeon).", "Our DFT code, r²SCAN single point with Bader charges (32 atoms, 128 k-points, spin-polarised): 75 min on 32 vCPUs (Intel Xeon).", "Together these used 48 vCPU-hours."]}}